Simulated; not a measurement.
{"formula": "Ti9W4Co", "space_group": "P6_3/mmc", "property": "Bader charges", "method": {"name": "r²SCAN, with Bader's analysis of the density", "program": "our DFT code", "known_error": "In our tests on over 100 crystals, our DFT code's and VASP's mean charges of an element differed by 0.01 e in the median, and by about 0.3 e at most, in perchlorates, where our DFT code's match a calculation with all the electrons."}, "notes": ["Sites are numbered by element in the order of the structure's list, and are given only where an element's atoms differ by 0.05 e or more.", "A Bader charge is not an oxidation state: in a salt it's usually smaller, and in an alloy it also counts how the atoms share the space.", "Our own script averages the atoms' charges, and gives any maximum of the density on a bond between two like atoms of a non-metal or metalloid to those atoms.", "Electrons between the atoms, as in an electride, count as an atom's unless the density has a maximum there.", "The values leave out spin–orbit coupling.", "The remaining notes are on the crystal's structure and ground state.", "r²SCAN puts the magnetic metals Cr, Fe and Co too low in energy beside many of their compounds, so one that has been made can seem unstable, most of all where that element is among its competing phases."], "structure": {"cell": {"a": 8.211, "c": 8.087}, "sites": [["Ti", "6h", 0.54, 0.08, 0.25], ["Ti", "12k", 0.2037, 0.4074, 0.0604], ["W", "2a", 0, 0, 0], ["W", "6h", 0.883, 0.766, 0.25], ["Co", "2c", "1/3", "2/3", 0.25]], "relaxed_in": "r²SCAN", "starting_structure": "a guess, made by putting other elements into a known structure and scaling its cell"}, "values": {"mean_charges_e": {"Ti": 1.0, "W": -1.61, "Co": -2.58}, "charges_of_unlike_sites_e": {"Ti1": 0.84, "Ti2": 1.08, "W1": -0.78, "W2": -1.88}, "mean_basin_volumes_Å3": {"Ti": 13.0, "W": 23.9, "Co": 23.2}}, "ground_state": {"method": "r²SCAN", "program": "our DFT code", "energy_above_hull_meV_per_atom": 70, "magnetic_order": "none"}, "run_times": {"this_property": ["Our DFT code, r²SCAN single point with Bader charges (28 atoms, 6×6×6 k-mesh): 85 s on 16 vCPUs (Intel Xeon)."]}}